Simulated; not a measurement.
{"formula": "VNi6Pt5", "space_group": "Immm", "property": "orbital make-up of the electronic states", "method": {"name": "r²SCAN, with Löwdin's projections of the states", "program": "our DFT code", "known_error": "In our tests on 61 crystals, our DFT code and VASP agreed within 0.05 eV on a centre and 1 point on a share nine times in ten, but another choice of orbitals often changes a share by 10 to 60% of itself, and typically moves a centre by 0.1 eV, or by 0.3 for an early metal's d and 0.7 for a metal's p."}, "notes": ["Our DFT code projects the states on free atoms' orbitals, made orthogonal by Löwdin's method, and our own script averages over energy, so counts and shares are approximate.", "A shell's centre is the mean energy of the middle 80% of its filled states, over all its element's atoms, and its marks are the means around their 10% and 90% points. Its count includes its share of the bonds, so a formally empty shell has one too.", "Energies are from the Fermi level, and states are counted down to −12 eV, or −17 for V 3d. A shell may have gaps between its marks, so its centre is a mean and needn't be a level. Weight in a distant band can pull a mark far out, and the centre too.", "Densities of states are of both spins, and are converged to about 5%, except beside narrow peaks and in dips. Those at the Fermi level are averaged over about 0.1 eV, so beside a steep edge they take in its tail.", "The rest of the states lies in shells that aren't named, such as most elements' outer s, or in no orbital, as between the atoms. Most metals' empty p shells aren't projected on, so their neighbours' counts and shares take in part of that weight.", "These states are calculated without spin–orbit coupling, which would split Pt 5d.", "The remaining notes are on the crystal's structure and ground state.", "r²SCAN can give a metal moments that are too large, or that the real one lacks, and can choose the wrong order."], "values": {"filled_shells": {"V 3d": {"electrons_per_atom": 3.8, "centre_eV": -2.49, "lower_mark_eV": -5.3, "upper_mark_eV": -0.4}, "Ni 3d": {"electrons_per_atom": 8.8, "centre_eV": -1.96, "lower_mark_eV": -4.3, "upper_mark_eV": -0.6}, "Pt 5d": {"electrons_per_atom": 9.0, "centre_eV": -3.83, "lower_mark_eV": -6.0, "upper_mark_eV": -1.0}}, "states_at_the_fermi_level_per_eV_per_atom": 1.0, "mean_states_per_eV_per_atom_in_ranges_from_the_fermi_level": {"−1.5 to 0 eV": 1.63, "−0.3 to 0 eV": 1.18, "0 to 0.3 eV": 0.82, "0 to 1.5 eV": 0.77}, "shares_at_the_fermi_level_percent": {"Ni 3d": 56, "Pt 5d": 25, "V 3d": 9, "the rest": 10}, "states_at_the_fermi_level_per_eV_per_atom_of_its_element": {"V 3d": 1.06, "Ni 3d": 1.13, "Pt 5d": 0.61}}, "structure": {"cell": {"a": 3.775, "b": 7.173, "c": 11.382}, "sites": [["V", "2a", 0, 0, 0], ["Ni", "4h", 0, 0.2519, 0.5], ["Ni", "8l", 0, 0.2483, 0.1655], ["Pt", "2d", 0.5, 0, 0.5], ["Pt", "4i", 0, 0, 0.3331], ["Pt", "4j", 0.5, 0, 0.1584]], "relaxed_in": "r²SCAN", "starting_structure": "a calculated one from the Alexandria database"}, "ground_state": {"method": "r²SCAN", "program": "our DFT code", "energy_above_hull_meV_per_atom": 57, "magnetic_order": "ferrimagnetic"}, "notes_on_the_results": {"notes": ["Within 1.5 eV of the Fermi level the density of states, per eV and atom and averaged over about 0.1 eV, is highest (2.13) at −0.95 eV. Within 1.5 eV of the Fermi level it is lowest (0.46) at +1.35 eV."]}, "run_times": {"this_property": ["Our DFT code, r²SCAN single point with density of states (12 atoms, 11×11×11 k-mesh, 20×20×20 k-mesh for the density of states, spin-polarised): 7.8 min on 16 vCPUs (Intel Xeon)."]}}